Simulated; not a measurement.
{"material": "amorphous C₅₄Si₄₆ at 2.441 g/cm³", "family": "covalent amorphous films", "design": {"base": "Si", "second": "C", "second_percent": 54, "third": null, "third_percent": 0, "fourth": null, "fourth_percent": 0, "packing": 93}, "nominal_atomic_percent": {"C": 54.0, "Si": 46.0}, "method": "One cell of this glass, which learned potentials quenched from the melt and DFT then relaxed. One cell's values scatter about the glass's. Springs hindered gas molecules from forming while it was hot, and where there is Si they also hinder any O from bonding to C or H. The density is an input. So fast a quench leaves far more dangling bonds than a real film has, and the composition may really crystallise or unmix. VASP then calculated the cells in r²SCAN+rVV10 at one k-point, without spin. A cell counts as relaxed if no force is over 0.15 eV/Å. A learned potential proposes how the ions follow a strain or a field, and directions in which it slides are pinned. That can leave one cell's modulus a fifth too high. The moduli are Voigt's averages, an upper bound. Neighbours are counted within 0.4 Å of the sum of their covalent radii but not across four-membered rings, and their means are over the atoms other than hydrogen. The mean bond length averages each kind of bond's median, and leaves out bonds to hydrogen. The formation energy is from the elements' crystals and molecules, whose runs had their own cutoff and k-meshes, with no correction. The electrons' responses are plain r²SCAN's. The spectrum is of independent electrons on a finer mesh, with the empty bands raised by HSE06's shift. The index is at 633 nm, from ε∞ in a finite field, with that spectrum's dispersion. A defect's absorption can pull a cell's index below √ε∞.", "check_against_measurements": {"summary": "Against measurements on deposited films, at their measured densities, this method's mean error, and its root-mean-square error in a change, were: Young's modulus 15% high and 31% (9 cases, and 4 with no value); index 31% high and 76% (10 cases, and 7 with no value); dielectric constant κ 4% low and 23% (13 cases, and 1 with no value). Over amorphous materials of all sorts, they were 1% high and 2% for 50 bond lengths, and 1% high and 13% for 53 coordination numbers. The index did no better than predicting no change. No formation energy or thermal conductivity was compared.", "properties": {"Young's modulus": {"bar": "missed, with an error in a change of 31%, against a bar of 22% and 143% for predicting no change", "least_change_taken_as_resolved": "37%"}, "dielectric constant κ": {"bar": "missed, with an error in a change of 23%, against a bar of 15% and 40% for predicting no change", "least_change_taken_as_resolved": "27%"}, "mean bond length": {"bar": "missed, with an error in a change of 2.7% among films, against a bar of 2% and 22% for predicting no change", "least_change_taken_as_resolved": "4%"}, "mean coordination number": {"bar": "missed, with an error in a change of 13% (15% among films), against a bar of 10% and 69% for predicting no change", "least_change_taken_as_resolved": "17%"}}, "failed": {"refractive index": "an error in a change of 76%, against a bar of 3.5% and 18% for predicting no change"}}, "atoms_in_the_cell": {"C": 54, "Si": 46}, "density_g_per_cm3": 2.441, "youngs_modulus_gpa": 230.931, "mean_coordination": 3.8, "mean_bond_length_angstrom": 1.889, "formation_energy_ev_per_atom": 0.292, "pressure_gpa": -7.268, "bulk_modulus_gpa": 121.646, "shear_modulus_gpa": 97.554, "failures": [], "structure_from_the_learned_potential": {"cubic_cell_side_angstrom": 10.97, "positions_angstrom": {"C": [[2.26, 3.47, 4.955], [5.731, 6.702, 7.646], [2.62, 5.671, 7.005], [0.788, 7.724, 5.344], [6.485, 4.031, 9.743], [8.759, 3.064, 7.726], [0.137, 0.669, 1.026], [8.342, 8.085, 10.185], [3.536, 4.167, 2.091], [8.586, 5.788, 8.396], [9.344, 5.68, 2.911], [5.031, 4.703, 5.353], [0.197, 1.674, 9.357], [0.504, 8.07, 2.448], [1.588, 4.233, 9.738], [2.292, 1.283, 2.904], [6.488, 1.047, 8.685], [3.129, 6.487, 4.099], [6.838, 3.956, 3.064], [10.271, 3.663, 0.662], [5.644, 9.504, 1.366], [3.02, 4.808, 10.182], [7.919, 5.541, 5.47], [4.427, 8.705, 9.52], [3.092, 2.518, 7.999], [7.633, 3.275, 2.212], [3.997, 8.658, 6.652], [3.158, 9.171, 3.622], [5.802, 3.495, 10.796], [8.023, 0.226, 10.53], [8.413, 1.616, 10.613], [10.163, 7.875, 4.954], [3.356, 7.599, 9.211], [9.66, 10.913, 7.949], [6.78, 0.014, 9.797], [6.623, 7.243, 3.488], [10.482, 2.811, 3.465], [10.777, 10.243, 0.214], [1.819, 9.986, 8.776], [0.296, 2.052, 6.326], [2.602, 9.914, 0.829], [7.112, 7.459, 10.265], [8.829, 8.799, 2.016], [10.342, 10.282, 6.866], [5.792, 7.381, 4.577], [2.337, 0.288, 5.834], [1.129, 7.408, 10.723], [4.08, 0.79, 10.281], [4.059, 7.173, 1.126], [10.778, 6.618, 10.923], [10.599, 5.006, 5.926], [0.078, 7.411, 8.011], [3.087, 1.835, 10.891], [0.237, 10.661, 3.958]], "Si": [[3.239, 10.114, 10.037], [4.144, 8.165, 4.846], [6.182, 6.043, 5.905], [7.593, 5.594, 3.607], [1.792, 7.775, 3.799], [6.885, 5.91, 9.015], [3.09, 2.875, 3.389], [7.594, 2.623, 9.015], [6.918, 2.217, 0.807], [2.105, 0.776, 1.16], [3.744, 5.897, 2.471], [5.481, 8.103, 0.041], [0.198, 1.226, 2.878], [0.143, 4.816, 10.699], [10.231, 2.004, 10.964], [2.196, 2.122, 6.34], [1.864, 2.396, 9.522], [5.288, 3.554, 4.028], [7.02, 8.553, 2.267], [3.086, 10.276, 7.211], [2.261, 10.777, 4.041], [3.925, 3.602, 0.358], [5.644, 0.2, 0.313], [1.506, 8.14, 9.016], [10.026, 7.026, 1.772], [0.262, 3.416, 5.035], [10.268, 9.089, 3.458], [9.536, 3.85, 2.302], [1.033, 8.92, 0.855], [8.932, 4.715, 6.945], [3.23, 5.026, 5.345], [3.834, 6.963, 7.587], [4.491, 1.106, 8.449], [9.598, 6.127, 4.801], [9.64, 6.944, 9.255], [2.832, 4.384, 8.348], [2.894, 6.614, 10.689], [0.165, 10.794, 9.323], [0.841, 6.263, 6.643], [10.117, 1.891, 7.772], [8.983, 9.634, 0.27], [5.57, 8.663, 7.838], [7.443, 10.436, 8.097], [3.833, 9.013, 1.877], [0.355, 0.297, 5.721], [10.641, 8.559, 6.597]]}}, "structure_relaxed_by_dft": {"cubic_cell_side_angstrom": 10.97, "positions_angstrom": {"C": [[2.234, 3.468, 4.974], [5.79, 6.7, 7.62], [2.643, 5.684, 7.019], [0.789, 7.799, 5.408], [6.48, 4.062, 9.791], [8.691, 3.188, 7.727], [0.131, 0.594, 0.98], [8.344, 8.032, 10.169], [3.481, 4.162, 2.115], [8.631, 5.698, 8.414], [9.37, 5.689, 2.911], [5.037, 4.671, 5.35], [0.14, 1.605, 9.266], [0.5, 8.102, 2.47], [1.587, 4.211, 9.732], [2.215, 1.258, 2.906], [6.437, 1.127, 8.624], [3.139, 6.502, 4.134], [6.816, 3.992, 3.009], [10.29, 3.606, 0.646], [5.648, 9.5, 1.377], [3.033, 4.782, 10.183], [7.922, 5.574, 5.453], [4.523, 8.684, 9.519], [3.095, 2.499, 8.001], [7.656, 3.309, 2.176], [4.071, 8.665, 6.646], [3.14, 9.186, 3.637], [5.793, 3.486, 10.833], [7.961, 0.255, 10.509], [8.393, 1.638, 10.59], [10.147, 7.942, 5.033], [3.437, 7.578, 9.23], [9.12, 0.162, 7.548], [6.783, 0.02, 9.722], [6.631, 7.21, 3.427], [10.452, 2.804, 3.468], [10.779, 10.178, 0.077], [2.005, 9.949, 8.764], [0.265, 2.075, 6.348], [2.61, 9.891, 0.814], [7.132, 7.365, 10.288], [8.839, 8.827, 2.032], [10.392, 10.334, 7.37], [5.813, 7.39, 4.523], [2.328, 0.285, 5.888], [1.167, 7.37, 10.734], [4.107, 0.784, 10.286], [4.073, 7.166, 1.14], [10.786, 6.596, 10.95], [10.609, 5.035, 5.909], [0.117, 7.39, 8.057], [3.074, 1.805, 10.897], [0.181, 10.675, 4.098]], "Si": [[3.333, 10.075, 10.06], [4.155, 8.158, 4.833], [6.172, 6.035, 5.874], [7.615, 5.578, 3.589], [1.786, 7.803, 3.83], [6.871, 5.865, 9.011], [3.027, 2.85, 3.401], [7.539, 2.652, 9.046], [6.928, 2.189, 0.837], [2.082, 0.734, 1.149], [3.715, 5.895, 2.479], [5.497, 8.044, 0.069], [0.183, 1.204, 2.919], [0.166, 4.782, 10.73], [10.239, 1.934, 10.932], [2.172, 2.135, 6.363], [1.835, 2.362, 9.498], [5.25, 3.581, 3.941], [7.027, 8.588, 2.283], [3.182, 10.282, 7.219], [2.206, 10.774, 4.083], [3.906, 3.571, 0.378], [5.676, 0.182, 0.318], [1.583, 8.118, 9.032], [10.037, 7.048, 1.795], [0.246, 3.412, 5.031], [10.262, 9.12, 3.508], [9.547, 3.839, 2.29], [1.037, 8.899, 0.833], [8.922, 4.787, 6.848], [3.238, 5.01, 5.366], [3.883, 6.965, 7.587], [4.49, 1.147, 8.448], [9.609, 6.176, 4.797], [9.708, 6.894, 9.301], [2.833, 4.373, 8.353], [2.921, 6.587, 10.696], [0.348, 10.721, 9.109], [0.855, 6.282, 6.654], [10.005, 1.906, 7.719], [8.971, 9.61, 0.254], [5.642, 8.681, 7.807], [7.361, 10.644, 7.851], [3.826, 9.002, 1.886], [0.401, 0.28, 5.902], [10.644, 8.606, 6.708]]}}, "run_times": ["melt and quenches on learned NEPs in LAMMPS, and an anneal on PET-MAD-S 1.6, 6 runs (100 atoms): 3,160 to 5,399 s each on 4 vCPUs (AMD EPYC, Intel Xeon).", "r²SCAN+rVV10 relaxation in VASP, 6 runs (100 atoms): 525 to 880 s each on 16 vCPUs (AMD EPYC).", "r²SCAN response to a field in VASP, 3 runs (100 atoms): 2,096 to 2,686 s each on 16 vCPUs (AMD EPYC).", "r²SCAN+rVV10 force constants in VASP, 3 runs (100 atoms): 685 to 815 s each on 16 vCPUs (AMD EPYC).", "r²SCAN+rVV10 elastic constants in VASP, 6 runs (100 atoms): 644 to 1,517 s each on 16 vCPUs (AMD EPYC, Intel Xeon).", "HSE06 levels in VASP, 4 runs (100 atoms): 74 to 810 s each on 16 vCPUs (AMD EPYC, Intel Xeon).", "r²SCAN optical spectrum in VASP, 4 runs (100 atoms): 408 to 867 s each on 16 vCPUs (AMD EPYC).", "r²SCAN response to a field in VASP (again, by damped steps, as the Born charges had missed their sum rule) (100 atoms): 2,747 s on 16 vCPUs (Intel Xeon).", "r²SCAN response to a field in VASP, with no result: 120 s on 16 vCPUs (AMD EPYC)."]}